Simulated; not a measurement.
{"formula": "C13H23N3O3", "space_group": "P1", "property": "Bader charges", "method": {"name": "r²SCAN+rVV10, with Bader's analysis of the density", "program": "our DFT code", "known_error": "In our tests on over 100 crystals, our DFT code's and VASP's mean charges of an element differed by 0.01 e in the median, and by about 0.3 e at most, in perchlorates, where our DFT code's match a calculation with all the electrons."}, "notes": ["Sites are numbered by element in the order of the structure's list, and are given only where an element's atoms differ by 0.05 e or more.", "A Bader charge is not an oxidation state: in a salt it's usually smaller, and in an alloy it also counts how the atoms share the space.", "Our own script averages the atoms' charges, and gives any maximum of the density on a bond between two like atoms of a non-metal or metalloid to those atoms.", "The remaining notes are on the crystal's structure and ground state.", "In a crystal of molecules, the gap in r²SCAN+rVV10 was typically 35 to 45% narrower than by G₀W₀ in our tests."], "structure": {"cell": {"a": 5.677, "b": 7.832, "c": 9.093, "alpha": 115.34, "beta": 98.61, "gamma": 101.73}, "sites": [["C", "1a", 0, 0, 0], ["C", "1a", -0.0052, 0.877, 0.8143], ["C", "1a", 0.0041, 0.5841, 0.5739], ["C", "1a", 0.0489, 0.5724, 0.8385], ["C", "1a", 0.0238, 0.381, 0.5478], ["C", "1a", 0.1586, 0.4216, 0.7233], ["C", "1a", 0.2683, 0.0694, 0.1102], ["C", "1a", 0.417, 0.7599, 0.3295], ["C", "1a", 0.457, 0.0722, 0.5704], ["C", "1a", 0.5303, 0.5959, 0.2416], ["C", "1a", 0.7536, 0.5659, 0.4714], ["C", "1a", 0.8179, 0.8841, 0.0576], ["C", "1a", 0.9204, 0.1815, 0.0166], ["H", "1a", 0.0427, 0.2708, 0.9775], ["H", "1a", 0.1588, 0.6603, 0.5442], ["H", "1a", 0.1645, 0.6602, 0.968], ["H", "1a", 0.1276, 0.2887, 0.7386], ["H", "1a", 0.1247, 0.3228, 0.4541], ["H", "1a", 0.2819, 0.1756, 0.2398], ["H", "1a", 0.3279, 0.9479, 0.1148], ["H", "1a", 0.2822, 0.0125, 0.5921], ["H", "1a", 0.3989, 0.1427, 0.0631], ["H", "1a", 0.359, 0.4869, 0.7474], ["H", "1a", 0.4239, 0.1576, 0.5051], ["H", "1a", 0.3867, 0.4581, 0.2033], ["H", "1a", 0.5943, 0.1704, 0.6914], ["H", "1a", 0.5615, 0.5994, 0.1271], ["H", "1a", 0.6326, 0.8171, -0.032], ["H", "1a", 0.7208, 0.9107, 0.5332], ["H", "1a", 0.7305, 0.137, 0.9387], ["H", "1a", 0.8002, 0.9861, 0.1802], ["H", "1a", 0.8827, 0.7702, 0.0735], ["H", "1a", 0.9253, 0.2732, 0.1481], ["H", "1a", 0.8647, 0.4982, 0.8411], ["H", "1a", 0.8366, 0.278, 0.5064], ["H", "1a", 0.9252, 0.6594, 0.3228], ["O", "1a", 0.201, 0.7439, 0.2621], ["O", "1a", 0.5584, 0.5147, 0.5054], ["O", "1a", 0.9703, 0.9482, 0.7163], ["N", "1a", 0.0222, 0.6944, 0.7552], ["N", "1a", 0.5568, 0.9152, 0.4744], ["N", "1a", 0.759, 0.6042, 0.3407]], "relaxed_in": "r²SCAN+rVV10", "starting_structure": "a measured one from the Crystallography Open Database"}, "values": {"mean_charges_e": {"C": 0.46, "H": 0.07, "O": -1.26, "N": -1.3}, "charges_of_unlike_sites_e": {"C1": 0.08, "C2": 1.47, "C3": 0.34, "C4": 0.34, "C5": 0.01, "C6": 0.01, "C7": -0.03, "C8": 1.54, "C9": 0.33, "C10": 0.38, "C11": 1.54, "C12": -0.03, "C13": -0.01, "H1": 0.02, "H2": 0.06, "H3": 0.06, "H4": 0.05, "H5": 0.04, "H6": 0.03, "H7": 0.02, "H8": 0.08, "H9": 0.0, "H10": 0.02, "H11": 0.05, "H12": 0.08, "H13": 0.03, "H14": 0.06, "H15": 0.0, "H16": 0.5, "H17": 0.0, "H18": 0.01, "H19": 0.04, "H20": 0.01, "H21": 0.01, "H22": 0.02, "H23": 0.51, "N1": -1.24, "N2": -1.33, "N3": -1.33}, "mean_basin_volumes_Å3": {"C": 7.6, "H": 6.2, "O": 17.2, "N": 13.1}}, "ground_state": {"method": "r²SCAN+rVV10", "program": "our DFT code", "energy_above_hull_meV_per_atom": 111, "magnetic_order": "none"}, "notes_on_the_results": {"notes": ["The basins leave out 4% of the cell, where the density is under 0.001 electrons per bohr³.", "The remaining notes are on the crystal's structure and ground state.", "Its volume ends 8% smaller than in the measured structure from which it began. The calculation leaves out thermal and zero-point expansion."]}, "run_times": {"this_property": ["Our DFT code, r²SCAN+rVV10 single point with Bader charges (42 atoms, 120 k-points): 28 s on 16 vCPUs (AMD EPYC)."]}}